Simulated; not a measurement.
{"formula": "LaSi3N5", "space_group": "P2_12_12_1", "property": "shifts of the vibrations at Γ with pressure", "method": {"name": "harmonic modes at Γ, from force constants by perturbation theory in r²SCAN, in cells with 2% less and more volume, with the shape and atoms relaxed", "program": "The DFT code, with our own scripts for the modes and their slopes", "known_error": "In our tests on 14 insulators without moments, half of 62 measured slopes, all under 10 cm⁻¹ per GPa, were met within 0.4, and nine in ten within 1.1."}, "notes": ["A Grüneisen parameter is −d ln ν/d ln V, and a slope is that times the frequency over the bulk modulus, both at zero pressure and 0 K.", "In our tests, two codes' Grüneisen parameters differed by up to 0.15 for lines above 170 cm⁻¹, and mostly by up to 0.4 for those from 90 to 150, and none under 90 was compared. For a line near 90 cm⁻¹ that pressure softens fast, they were −5.9 and −4.4.", "Polar modes are taken at their transverse frequencies.", "The remaining notes are on the crystal's structure and ground state.", "The gap in r²SCAN is typically 20 to 30% too narrow, by our tests."], "values": {"highest_mode_slope_cm-1_per_GPa": 5.7, "highest_mode_gruneisen_parameter": 0.82, "least_gruneisen_parameter_of_modes_from_50_cm-1": 0.16, "modes": [{"frequency_cm-1": 86, "symmetry": "A", "allowed_in": "Raman", "gruneisen_parameter": 2.4, "slope_cm-1_per_GPa": 1.2, "kinetic_energy_and_motion": "La 75%"}, {"frequency_cm-1": 94, "symmetry": "A", "allowed_in": "Raman", "gruneisen_parameter": 2.8, "slope_cm-1_per_GPa": 1.5, "kinetic_energy_and_motion": "La 94%"}, {"frequency_cm-1": 100, "symmetry": "B2", "allowed_in": "Raman and infrared", "gruneisen_parameter": 3.8, "slope_cm-1_per_GPa": 2.2, "kinetic_energy_and_motion": "La 92%"}, {"frequency_cm-1": 100, "symmetry": "B1", "allowed_in": "Raman and infrared", "gruneisen_parameter": 2.8, "slope_cm-1_per_GPa": 1.6, "kinetic_energy_and_motion": "La 90%"}, {"frequency_cm-1": 107, "symmetry": "A", "allowed_in": "Raman", "gruneisen_parameter": 1.9, "slope_cm-1_per_GPa": 1.2, "kinetic_energy_and_motion": "La 96%"}, {"frequency_cm-1": 117, "symmetry": "B3", "allowed_in": "Raman and infrared", "gruneisen_parameter": 2.3, "slope_cm-1_per_GPa": 1.6, "kinetic_energy_and_motion": "La 54%, N 33%"}, {"frequency_cm-1": 119, "symmetry": "B1", "allowed_in": "Raman and infrared", "gruneisen_parameter": 0.9, "slope_cm-1_per_GPa": 0.6, "kinetic_energy_and_motion": "La 69%, Si 15%, N 15%"}, {"frequency_cm-1": 123, "symmetry": "B2", "allowed_in": "Raman and infrared", "gruneisen_parameter": 2.1, "slope_cm-1_per_GPa": 1.5, "kinetic_energy_and_motion": "La 92%"}, {"frequency_cm-1": 127, "symmetry": "B3", "allowed_in": "Raman and infrared", "gruneisen_parameter": 2.0, "slope_cm-1_per_GPa": 1.5, "kinetic_energy_and_motion": "La 76%"}, {"frequency_cm-1": 138, "symmetry": "B2", "allowed_in": "Raman and infrared", "gruneisen_parameter": 2.1, "slope_cm-1_per_GPa": 1.7, "kinetic_energy_and_motion": "La 47%, N 30%, Si 23%"}, {"frequency_cm-1": 138, "symmetry": "B1", "allowed_in": "Raman and infrared", "gruneisen_parameter": 1.9, "slope_cm-1_per_GPa": 1.5, "kinetic_energy_and_motion": "N 45%, La 32%, Si 23%"}, {"frequency_cm-1": 149, "symmetry": "B3", "allowed_in": "Raman and infrared", "gruneisen_parameter": 1.2, "slope_cm-1_per_GPa": 1.0, "kinetic_energy_and_motion": "La 94%"}, {"frequency_cm-1": 157, "symmetry": "A", "allowed_in": "Raman", "gruneisen_parameter": 2.2, "slope_cm-1_per_GPa": 2.0, "kinetic_energy_and_motion": "N 42%, Si 36%, La 22%"}, {"frequency_cm-1": 166, "symmetry": "B1", "allowed_in": "Raman and infrared", "gruneisen_parameter": 1.2, "slope_cm-1_per_GPa": 1.2, "kinetic_energy_and_motion": "La 48%, N 28%, Si 23%"}, {"frequency_cm-1": 194, "symmetry": "B3", "allowed_in": "Raman and infrared", "gruneisen_parameter": 1.48, "slope_cm-1_per_GPa": 1.6, "kinetic_energy_and_motion": "N 57%, Si 24%, La 20%"}, {"frequency_cm-1": 201, "symmetry": "B2", "allowed_in": "Raman and infrared", "gruneisen_parameter": 0.58, "slope_cm-1_per_GPa": 0.7, "kinetic_energy_and_motion": "N 55%, Si 38%"}, {"frequency_cm-1": 216, "symmetry": "B1", "allowed_in": "Raman and infrared", "gruneisen_parameter": 0.85, "slope_cm-1_per_GPa": 1.1, "kinetic_energy_and_motion": "N 69%, Si 27%"}, {"frequency_cm-1": 223, "symmetry": "B2", "allowed_in": "Raman and infrared", "gruneisen_parameter": 1.22, "slope_cm-1_per_GPa": 1.6, "kinetic_energy_and_motion": "N 73%, Si 17%"}, {"frequency_cm-1": 252, "symmetry": "B1", "allowed_in": "Raman and infrared", "gruneisen_parameter": 0.95, "slope_cm-1_per_GPa": 1.4, "kinetic_energy_and_motion": "N 50%, Si 47%"}, {"frequency_cm-1": 255, "symmetry": "A", "allowed_in": "Raman", "gruneisen_parameter": 0.53, "slope_cm-1_per_GPa": 0.8, "kinetic_energy_and_motion": "N 67%, Si 32%"}, {"frequency_cm-1": 265, "symmetry": "A", "allowed_in": "Raman", "gruneisen_parameter": 0.53, "slope_cm-1_per_GPa": 0.8, "kinetic_energy_and_motion": "N 63%, Si 34%"}, {"frequency_cm-1": 266, "symmetry": "B3", "allowed_in": "Raman and infrared", "gruneisen_parameter": 0.83, "slope_cm-1_per_GPa": 1.3, "kinetic_energy_and_motion": "N 78%, Si 19%"}, {"frequency_cm-1": 270, "symmetry": "B2", "allowed_in": "Raman and infrared", "gruneisen_parameter": 0.45, "slope_cm-1_per_GPa": 0.7, "kinetic_energy_and_motion": "N 53%, Si 45%"}, {"frequency_cm-1": 273, "symmetry": "A", "allowed_in": "Raman", "gruneisen_parameter": 1.51, "slope_cm-1_per_GPa": 2.4, "kinetic_energy_and_motion": "N 83%"}, {"frequency_cm-1": 278, "symmetry": "B3", "allowed_in": "Raman and infrared", "gruneisen_parameter": 0.3, "slope_cm-1_per_GPa": 0.5, "kinetic_energy_and_motion": "N 65%, Si 33%"}, {"frequency_cm-1": 285, "symmetry": "A", "allowed_in": "Raman", "gruneisen_parameter": 0.56, "slope_cm-1_per_GPa": 0.9, "kinetic_energy_and_motion": "N 52%, Si 47%"}, {"frequency_cm-1": 288, "symmetry": "B2", "allowed_in": "Raman and infrared", "gruneisen_parameter": 0.79, "slope_cm-1_per_GPa": 1.3, "kinetic_energy_and_motion": "Si 51%, N 48%"}, {"frequency_cm-1": 300, "symmetry": "A", "allowed_in": "Raman", "gruneisen_parameter": 0.29, "slope_cm-1_per_GPa": 0.5, "kinetic_energy_and_motion": "Si 64%, N 36%"}, {"frequency_cm-1": 310, "symmetry": "B3", "allowed_in": "Raman and infrared", "gruneisen_parameter": 1.09, "slope_cm-1_per_GPa": 1.9, "kinetic_energy_and_motion": "N 60%, Si 39%"}, {"frequency_cm-1": 320, "symmetry": "B1", "allowed_in": "Raman and infrared", "gruneisen_parameter": 0.75, "slope_cm-1_per_GPa": 1.4, "kinetic_energy_and_motion": "N 84%, Si 15%"}, {"frequency_cm-1": 334, "symmetry": "B3", "allowed_in": "Raman and infrared", "gruneisen_parameter": 0.63, "slope_cm-1_per_GPa": 1.2, "kinetic_energy_and_motion": "N 51%, Si 49%"}, {"frequency_cm-1": 343, "symmetry": "A", "allowed_in": "Raman", "gruneisen_parameter": 0.6, "slope_cm-1_per_GPa": 1.2, "kinetic_energy_and_motion": "N 78%, Si 21%"}, {"frequency_cm-1": 358, "symmetry": "B2", "allowed_in": "Raman and infrared", "gruneisen_parameter": 0.16, "slope_cm-1_per_GPa": 0.3, "kinetic_energy_and_motion": "N 76%, Si 24%"}, {"frequency_cm-1": 361, "symmetry": "B3", "allowed_in": "Raman and infrared", "gruneisen_parameter": 0.66, "slope_cm-1_per_GPa": 1.4, "kinetic_energy_and_motion": "N 66%, Si 34%"}, {"frequency_cm-1": 362, "symmetry": "B1", "allowed_in": "Raman and infrared", "gruneisen_parameter": 0.16, "slope_cm-1_per_GPa": 0.3, "kinetic_energy_and_motion": "N 64%, Si 36%"}, {"frequency_cm-1": 385, "symmetry": "B1", "allowed_in": "Raman and infrared", "gruneisen_parameter": 0.83, "slope_cm-1_per_GPa": 1.8, "kinetic_energy_and_motion": "N 79%, Si 20%"}, {"frequency_cm-1": 386, "symmetry": "B2", "allowed_in": "Raman and infrared", "gruneisen_parameter": 0.76, "slope_cm-1_per_GPa": 1.7, "kinetic_energy_and_motion": "N 65%, Si 34%"}, {"frequency_cm-1": 394, "symmetry": "A", "allowed_in": "Raman", "gruneisen_parameter": 0.77, "slope_cm-1_per_GPa": 1.7, "kinetic_energy_and_motion": "N 63%, Si 37%"}, {"frequency_cm-1": 406, "symmetry": "B1", "allowed_in": "Raman and infrared", "gruneisen_parameter": 0.3, "slope_cm-1_per_GPa": 0.7, "kinetic_energy_and_motion": "N 63%, Si 37%"}, {"frequency_cm-1": 412, "symmetry": "B2", "allowed_in": "Raman and infrared", "gruneisen_parameter": 0.44, "slope_cm-1_per_GPa": 1.0, "kinetic_energy_and_motion": "N 62%, Si 38%"}, {"frequency_cm-1": 412, "symmetry": "B3", "allowed_in": "Raman and infrared", "gruneisen_parameter": 0.23, "slope_cm-1_per_GPa": 0.5, "kinetic_energy_and_motion": "Si 51%, N 49%"}, {"frequency_cm-1": 413, "symmetry": "A", "allowed_in": "Raman", "gruneisen_parameter": 0.39, "slope_cm-1_per_GPa": 0.9, "kinetic_energy_and_motion": "N 67%, Si 32%"}, {"frequency_cm-1": 422, "symmetry": "B3", "allowed_in": "Raman and infrared", "gruneisen_parameter": 0.4, "slope_cm-1_per_GPa": 1.0, "kinetic_energy_and_motion": "N 54%, Si 46%"}, {"frequency_cm-1": 430, "symmetry": "B1", "allowed_in": "Raman and infrared", "gruneisen_parameter": 0.73, "slope_cm-1_per_GPa": 1.8, "kinetic_energy_and_motion": "N 61%, Si 39%"}, {"frequency_cm-1": 431, "symmetry": "B2", "allowed_in": "Raman and infrared", "gruneisen_parameter": 0.39, "slope_cm-1_per_GPa": 1.0, "kinetic_energy_and_motion": "N 71%, Si 29%"}, {"frequency_cm-1": 443, "symmetry": "B2", "allowed_in": "Raman and infrared", "gruneisen_parameter": 1.0, "slope_cm-1_per_GPa": 2.5, "kinetic_energy_and_motion": "N 69%, Si 31%"}, {"frequency_cm-1": 452, "symmetry": "A", "allowed_in": "Raman", "gruneisen_parameter": 0.51, "slope_cm-1_per_GPa": 1.3, "kinetic_energy_and_motion": "N 60%, Si 40%"}, {"frequency_cm-1": 454, "symmetry": "B3", "allowed_in": "Raman and infrared", "gruneisen_parameter": 0.54, "slope_cm-1_per_GPa": 1.4, "kinetic_energy_and_motion": "Si 54%, N 46%"}, {"frequency_cm-1": 461, "symmetry": "B3", "allowed_in": "Raman and infrared", "gruneisen_parameter": 0.82, "slope_cm-1_per_GPa": 2.2, "kinetic_energy_and_motion": "N 58%, Si 42%"}, {"frequency_cm-1": 465, "symmetry": "B1", "allowed_in": "Raman and infrared", "gruneisen_parameter": 0.52, "slope_cm-1_per_GPa": 1.4, "kinetic_energy_and_motion": "Si 68%, N 32%"}, {"frequency_cm-1": 482, "symmetry": "A", "allowed_in": "Raman", "gruneisen_parameter": 0.37, "slope_cm-1_per_GPa": 1.0, "kinetic_energy_and_motion": "N 54%, Si 45%"}, {"frequency_cm-1": 490, "symmetry": "B2", "allowed_in": "Raman and infrared", "gruneisen_parameter": 0.45, "slope_cm-1_per_GPa": 1.2, "kinetic_energy_and_motion": "Si 59%, N 41%"}, {"frequency_cm-1": 501, "symmetry": "B3", "allowed_in": "Raman and infrared", "gruneisen_parameter": 0.54, "slope_cm-1_per_GPa": 1.6, "kinetic_energy_and_motion": "Si 52%, N 48%"}, {"frequency_cm-1": 504, "symmetry": "A", "allowed_in": "Raman", "gruneisen_parameter": 0.48, "slope_cm-1_per_GPa": 1.4, "kinetic_energy_and_motion": "N 50%, Si 49%"}, {"frequency_cm-1": 504, "symmetry": "B1", "allowed_in": "Raman and infrared", "gruneisen_parameter": 0.53, "slope_cm-1_per_GPa": 1.5, "kinetic_energy_and_motion": "Si 56%, N 44%"}, {"frequency_cm-1": 511, "symmetry": "B1", "allowed_in": "Raman and infrared", "gruneisen_parameter": 0.55, "slope_cm-1_per_GPa": 1.6, "kinetic_energy_and_motion": "N 70%, Si 29%"}, {"frequency_cm-1": 518, "symmetry": "B2", "allowed_in": "Raman and infrared", "gruneisen_parameter": 0.51, "slope_cm-1_per_GPa": 1.5, "kinetic_energy_and_motion": "N 65%, Si 34%"}, {"frequency_cm-1": 540, "symmetry": "B3", "allowed_in": "Raman and infrared", "gruneisen_parameter": 0.51, "slope_cm-1_per_GPa": 1.6, "kinetic_energy_and_motion": "N 71%, Si 28%"}, {"frequency_cm-1": 549, "symmetry": "A", "allowed_in": "Raman", "gruneisen_parameter": 0.45, "slope_cm-1_per_GPa": 1.4, "kinetic_energy_and_motion": "N 57%, Si 43%"}, {"frequency_cm-1": 560, "symmetry": "A", "allowed_in": "Raman", "gruneisen_parameter": 0.8, "slope_cm-1_per_GPa": 2.6, "kinetic_energy_and_motion": "Si 73%, N 27%"}, {"frequency_cm-1": 571, "symmetry": "B3", "allowed_in": "Raman and infrared", "gruneisen_parameter": 0.59, "slope_cm-1_per_GPa": 1.9, "kinetic_energy_and_motion": "Si 65%, N 34%"}, {"frequency_cm-1": 577, "symmetry": "B2", "allowed_in": "Raman and infrared", "gruneisen_parameter": 0.66, "slope_cm-1_per_GPa": 2.2, "kinetic_energy_and_motion": "Si 51%, N 49%"}, {"frequency_cm-1": 592, "symmetry": "B1", "allowed_in": "Raman and infrared", "gruneisen_parameter": 0.75, "slope_cm-1_per_GPa": 2.6, "kinetic_energy_and_motion": "Si 54%, N 46%"}, {"frequency_cm-1": 610, "symmetry": "B1", "allowed_in": "Raman and infrared", "gruneisen_parameter": 0.7, "slope_cm-1_per_GPa": 2.4, "kinetic_energy_and_motion": "Si 78%, N 22%"}, {"frequency_cm-1": 620, "symmetry": "B2", "allowed_in": "Raman and infrared", "gruneisen_parameter": 0.45, "slope_cm-1_per_GPa": 1.6, "kinetic_energy_and_motion": "Si 80%, N 20%"}, {"frequency_cm-1": 651, "symmetry": "A", "allowed_in": "Raman", "gruneisen_parameter": 0.73, "slope_cm-1_per_GPa": 2.7, "kinetic_energy_and_motion": "Si 80%, N 19%"}, {"frequency_cm-1": 654, "symmetry": "B3", "allowed_in": "Raman and infrared", "gruneisen_parameter": 0.83, "slope_cm-1_per_GPa": 3.1, "kinetic_energy_and_motion": "Si 71%, N 29%"}, {"frequency_cm-1": 662, "symmetry": "B2", "allowed_in": "Raman and infrared", "gruneisen_parameter": 0.83, "slope_cm-1_per_GPa": 3.1, "kinetic_energy_and_motion": "Si 82%, N 18%"}, {"frequency_cm-1": 669, "symmetry": "B1", "allowed_in": "Raman and infrared", "gruneisen_parameter": 0.71, "slope_cm-1_per_GPa": 2.7, "kinetic_energy_and_motion": "Si 67%, N 32%"}, {"frequency_cm-1": 697, "symmetry": "A", "allowed_in": "Raman", "gruneisen_parameter": 1.26, "slope_cm-1_per_GPa": 5.0, "kinetic_energy_and_motion": "Si 58%, N 42%; stretches Si–N"}, {"frequency_cm-1": 698, "symmetry": "B1", "allowed_in": "Raman and infrared", "gruneisen_parameter": 1.11, "slope_cm-1_per_GPa": 4.5, "kinetic_energy_and_motion": "Si 52%, N 48%"}, {"frequency_cm-1": 708, "symmetry": "B2", "allowed_in": "Raman and infrared", "gruneisen_parameter": 1.35, "slope_cm-1_per_GPa": 5.5, "kinetic_energy_and_motion": "Si 65%, N 35%; stretches Si–N"}, {"frequency_cm-1": 717, "symmetry": "B3", "allowed_in": "Raman and infrared", "gruneisen_parameter": 1.19, "slope_cm-1_per_GPa": 4.9, "kinetic_energy_and_motion": "Si 69%, N 31%; stretches Si–N"}, {"frequency_cm-1": 758, "symmetry": "B3", "allowed_in": "Raman and infrared", "gruneisen_parameter": 1.08, "slope_cm-1_per_GPa": 4.7, "kinetic_energy_and_motion": "N 82%, Si 18%; stretches Si–N"}, {"frequency_cm-1": 760, "symmetry": "B2", "allowed_in": "Raman and infrared", "gruneisen_parameter": 1.1, "slope_cm-1_per_GPa": 4.8, "kinetic_energy_and_motion": "N 81%, Si 19%; stretches Si–N"}, {"frequency_cm-1": 763, "symmetry": "A", "allowed_in": "Raman", "gruneisen_parameter": 1.1, "slope_cm-1_per_GPa": 4.8, "kinetic_energy_and_motion": "N 76%, Si 24%; stretches Si–N"}, {"frequency_cm-1": 764, "symmetry": "B1", "allowed_in": "Raman and infrared", "gruneisen_parameter": 1.08, "slope_cm-1_per_GPa": 4.7, "kinetic_energy_and_motion": "Si 51%, N 49%; stretches Si–N"}, {"frequency_cm-1": 769, "symmetry": "B1", "allowed_in": "Raman and infrared", "gruneisen_parameter": 1.15, "slope_cm-1_per_GPa": 5.1, "kinetic_energy_and_motion": "N 78%, Si 21%; stretches Si–N"}, {"frequency_cm-1": 790, "symmetry": "B2", "allowed_in": "Raman and infrared", "gruneisen_parameter": 1.02, "slope_cm-1_per_GPa": 4.6, "kinetic_energy_and_motion": "N 63%, Si 37%; stretches Si–N"}, {"frequency_cm-1": 793, "symmetry": "A", "allowed_in": "Raman", "gruneisen_parameter": 0.89, "slope_cm-1_per_GPa": 4.0, "kinetic_energy_and_motion": "N 50%, Si 50%; stretches Si–N"}, {"frequency_cm-1": 825, "symmetry": "B3", "allowed_in": "Raman and infrared", "gruneisen_parameter": 0.9, "slope_cm-1_per_GPa": 4.2, "kinetic_energy_and_motion": "N 54%, Si 46%; stretches Si–N"}, {"frequency_cm-1": 838, "symmetry": "A", "allowed_in": "Raman", "gruneisen_parameter": 1.02, "slope_cm-1_per_GPa": 4.9, "kinetic_energy_and_motion": "N 80%, Si 20%; stretches Si–N"}, {"frequency_cm-1": 841, "symmetry": "B3", "allowed_in": "Raman and infrared", "gruneisen_parameter": 1.04, "slope_cm-1_per_GPa": 5.0, "kinetic_energy_and_motion": "N 78%, Si 22%; stretches Si–N"}, {"frequency_cm-1": 852, "symmetry": "B2", "allowed_in": "Raman and infrared", "gruneisen_parameter": 1.02, "slope_cm-1_per_GPa": 5.0, "kinetic_energy_and_motion": "N 76%, Si 24%; stretches Si–N"}, {"frequency_cm-1": 854, "symmetry": "B1", "allowed_in": "Raman and infrared", "gruneisen_parameter": 1.04, "slope_cm-1_per_GPa": 5.1, "kinetic_energy_and_motion": "N 74%, Si 26%; stretches Si–N"}, {"frequency_cm-1": 872, "symmetry": "B1", "allowed_in": "Raman and infrared", "gruneisen_parameter": 0.99, "slope_cm-1_per_GPa": 4.9, "kinetic_energy_and_motion": "N 86%; stretches Si–N"}, {"frequency_cm-1": 884, "symmetry": "B2", "allowed_in": "Raman and infrared", "gruneisen_parameter": 1.08, "slope_cm-1_per_GPa": 5.5, "kinetic_energy_and_motion": "N 86%; stretches Si–N"}, {"frequency_cm-1": 900, "symmetry": "A", "allowed_in": "Raman", "gruneisen_parameter": 1.09, "slope_cm-1_per_GPa": 5.7, "kinetic_energy_and_motion": "N 80%, Si 20%; stretches Si–N"}, {"frequency_cm-1": 903, "symmetry": "B3", "allowed_in": "Raman and infrared", "gruneisen_parameter": 1.08, "slope_cm-1_per_GPa": 5.6, "kinetic_energy_and_motion": "N 86%; stretches Si–N"}, {"frequency_cm-1": 904, "symmetry": "A", "allowed_in": "Raman", "gruneisen_parameter": 1.15, "slope_cm-1_per_GPa": 6.0, "kinetic_energy_and_motion": "N 84%, Si 16%; stretches Si–N"}, {"frequency_cm-1": 931, "symmetry": "B3", "allowed_in": "Raman and infrared", "gruneisen_parameter": 1.12, "slope_cm-1_per_GPa": 6.0, "kinetic_energy_and_motion": "N 80%, Si 20%; stretches Si–N"}, {"frequency_cm-1": 938, "symmetry": "B1", "allowed_in": "Raman and infrared", "gruneisen_parameter": 1.03, "slope_cm-1_per_GPa": 5.6, "kinetic_energy_and_motion": "N 84%, Si 16%; stretches Si–N"}, {"frequency_cm-1": 939, "symmetry": "B2", "allowed_in": "Raman and infrared", "gruneisen_parameter": 0.89, "slope_cm-1_per_GPa": 4.8, "kinetic_energy_and_motion": "N 86%; stretches Si–N"}, {"frequency_cm-1": 982, "symmetry": "B3", "allowed_in": "Raman and infrared", "gruneisen_parameter": 0.76, "slope_cm-1_per_GPa": 4.3, "kinetic_energy_and_motion": "N 83%, Si 17%; stretches Si–N"}, {"frequency_cm-1": 987, "symmetry": "A", "allowed_in": "Raman", "gruneisen_parameter": 0.78, "slope_cm-1_per_GPa": 4.4, "kinetic_energy_and_motion": "N 82%, Si 18%; stretches Si–N"}, {"frequency_cm-1": 1002, "symmetry": "B1", "allowed_in": "Raman and infrared", "gruneisen_parameter": 0.71, "slope_cm-1_per_GPa": 4.1, "kinetic_energy_and_motion": "N 82%, Si 18%; stretches Si–N"}, {"frequency_cm-1": 1015, "symmetry": "B2", "allowed_in": "Raman and infrared", "gruneisen_parameter": 0.76, "slope_cm-1_per_GPa": 4.4, "kinetic_energy_and_motion": "N 80%, Si 20%; stretches Si–N"}, {"frequency_cm-1": 1029, "symmetry": "B2", "allowed_in": "Raman and infrared", "gruneisen_parameter": 0.85, "slope_cm-1_per_GPa": 5.0, "kinetic_energy_and_motion": "N 83%, Si 17%; stretches Si–N"}, {"frequency_cm-1": 1041, "symmetry": "B1", "allowed_in": "Raman and infrared", "gruneisen_parameter": 0.89, "slope_cm-1_per_GPa": 5.3, "kinetic_energy_and_motion": "N 83%, Si 17%; stretches Si–N"}, {"frequency_cm-1": 1049, "symmetry": "A", "allowed_in": "Raman", "gruneisen_parameter": 0.85, "slope_cm-1_per_GPa": 5.2, "kinetic_energy_and_motion": "N 81%, Si 19%; stretches Si–N"}, {"frequency_cm-1": 1102, "symmetry": "B3", "allowed_in": "Raman and infrared", "gruneisen_parameter": 0.76, "slope_cm-1_per_GPa": 4.8, "kinetic_energy_and_motion": "N 79%, Si 20%; stretches Si–N"}, {"frequency_cm-1": 1138, "symmetry": "A", "allowed_in": "Raman", "gruneisen_parameter": 0.84, "slope_cm-1_per_GPa": 5.5, "kinetic_energy_and_motion": "N 87%; stretches Si–N"}, {"frequency_cm-1": 1143, "symmetry": "B3", "allowed_in": "Raman and infrared", "gruneisen_parameter": 0.85, "slope_cm-1_per_GPa": 5.6, "kinetic_energy_and_motion": "N 84%, Si 16%; stretches Si–N"}, {"frequency_cm-1": 1178, "symmetry": "B1", "allowed_in": "Raman and infrared", "gruneisen_parameter": 0.84, "slope_cm-1_per_GPa": 5.7, "kinetic_energy_and_motion": "N 83%, Si 17%; stretches Si–N"}, {"frequency_cm-1": 1195, "symmetry": "B2", "allowed_in": "Raman and infrared", "gruneisen_parameter": 0.82, "slope_cm-1_per_GPa": 5.7, "kinetic_energy_and_motion": "N 81%, Si 19%; stretches Si–N"}], "bulk_modulus_GPa": 174, "percent_change_of_axes_for_1_percent_of_volume": {"a": 0.25, "b": 0.25, "c": 0.5}}, "structure": {"cell": {"a": 4.813, "b": 7.849, "c": 11.308}, "sites": [["La", "4a", 0.0033, 0.0592, 0.1686], ["Si", "4a", 0.0092, 0.1624, 0.8404], ["Si", "4a", 0.0194, 0.2935, 0.5834], ["Si", "4a", 0.0184, 0.4676, 0.0414], ["N", "4a", 0.0387, 0.3421, 0.9218], ["N", "4a", 0.158, 0.2071, 0.7068], ["N", "4a", 0.1673, 0.3896, 0.1667], ["N", "4a", 0.1793, 0.9826, 0.9081], ["N", "4a", 0.1963, 0.6517, 0.9924]], "relaxed_in": "r²SCAN", "starting_structure": "a calculated one from the Materials Project"}, "ground_state": {"method": "r²SCAN", "program": "dft", "energy_above_hull_meV_per_atom": 0, "magnetic_order": "none"}, "notes_on_the_results": {"notes": ["A separate calculation of its harmonic spectrum, by frozen waves, found no imaginary mode at its own wavevectors."]}, "run_times": {"this_property": ["r²SCAN relaxation in a fixed cell, 6 runs (36 atoms, 96 k-points): from 32 s (5 steps) to 66 s (6 steps) on 16 vCPUs, summing to 4.2 min.", "r²SCAN DFPT Γ-point phonons with their ground state, 3 runs (36 atoms, 24 k-points): 86 to 97 s each on 16 vCPUs, summing to 4.5 min.", "Together these used 2.3 vCPU-hours."]}}